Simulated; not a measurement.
{"formula": "Ba2Mg(BO3)2", "space_group": "R-3m", "property": "elastic stiffness", "method": {"name": "r²SCAN, from the stresses under strains of about 1% with the atoms relaxed, at 0 K", "program": "dft", "known_error": "In our tests of r²SCAN on semiconductors and insulators without moments, the bulk modulus was typically 6% from the measured one (167 crystals), and the shear modulus 4%, mostly too high (57)."}, "notes": ["The constants are the independent ones, in Voigt's notation, with x along a and y in the plane of a and b.", "The first three moduli are a polycrystal's, as Hill's means of Reuss's and Voigt's bounds, and they give the sound speeds and the Debye temperature. The hydrostatic bulk modulus is a single crystal's, in the limit of zero pressure. The minimum conductivity is Cahill's estimate of what vibrations alone would carry in the same solid fully disordered, at high temperature, and isn't the crystal's.", "An elastically stable crystal can still have unstable vibrations.", "The remaining notes are on the crystal's structure and ground state.", "The gap in r²SCAN is typically 20 to 30% too narrow, by our tests."], "caution": "Some of these results are doubtful; see the notes after them.", "values": {"bulk_modulus_GPa": 98.7, "shear_modulus_GPa": 27.6, "young_modulus_GPa": 75.7, "poisson_ratio": 0.37, "elastically_stable": true, "elastic_constants_GPa": {"C11": 230, "C12": 111, "C13": 46.1, "C33": 111, "C44": 14.0, "C14": 20.8}, "density_g_per_cm3": 5.05, "hydrostatic_bulk_modulus_GPa": 88.6, "bulk_modulus_bounds_GPa": [88.6, 109], "shear_modulus_bounds_GPa": [13.1, 42.1], "universal_anisotropy_index": 11, "bulk_over_shear_modulus": 3.58, "young_moduli_along_x_y_z_GPa": [96.9, 96.9, 98.3], "linear_compressibilities_along_x_y_z_per_TPa": [1.93, 1.93, 7.43], "longitudinal_sound_speed_km_per_s": 5.18, "transverse_sound_speed_km_per_s": 2.34, "mean_sound_speed_km_per_s": 2.64, "debye_temperature_K": 339, "minimum_lattice_thermal_conductivity_W_per_m_K": 1.0}, "structure": {"cell": {"a": 5.352, "c": 16.565}, "sites": [["Ba", "6c", 0, 0, 0.2238], ["Mg", "3a", 0, 0, 0], ["B", "6c", 0, 0, 0.4101], ["O", "18h", 0.1495, 0.8505, 0.5908]], "relaxed_in": "r²SCAN", "starting_structure": "a measured one from the Crystallography Open Database"}, "ground_state": {"method": "r²SCAN", "program": "dft", "energy_above_hull_meV_per_atom": 0, "magnetic_order": "none"}, "notes_on_the_results": {"notes": ["The crystal is so anisotropic that its polycrystal's shear modulus, and what follows from that, is only a rough guide."]}, "run_times": {"this_property": ["r²SCAN relaxation in a fixed cell for the elastic constants, 4 runs (11 atoms, 196 k-points): from 19 s (9 steps) to 45 s (8 steps) on 16 vCPUs (AMD EPYC), summing to 2.0 min.", "r²SCAN relaxation in a fixed cell for the elastic constants (11 atoms, 196 k-points, 3 steps): 11 s on 4 vCPUs (AMD EPYC).", "Together these used 32 vCPU-minutes."]}}